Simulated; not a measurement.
{"formula": "Tl2Cr2TeS6", "space_group": "C2/m", "property": "electric field gradients and quadrupole couplings", "method": {"name": "r²SCAN", "program": "dft", "known_error": "In our tests on 74 crystals, none a known magnet or with a U, 83 quadrupole couplings lay typically 10% from the measured ones, but small ones can be far off, and in four salts with nearly degenerate d orbitals Fe's Mössbauer splittings were mostly 1.6 to 3 times too large."}, "notes": ["The gradients are for atoms at rest. Vzz is the tensor's principal value of largest size. A coupling is the size of eQVzz/h, for the isotope's tabulated quadrupole moment Q (Stone, IAEA, INDC(NDS)-0833, 2021). A site's number counts its element's sites in the structure's order.", "Spin–orbit coupling is left out, which can move the gradients at and beside Tl and Te. In our tests it moved some heavy elements' by next to nothing, and Bi's in Bi₂Se₃ by over half.", "We haven't compared a gradient at Tl with measurement, so the known error doesn't cover it.", "The gradients are those of the magnetic state, whose order, uneven filling of the orbitals or slight distortion can give a site a gradient or an asymmetry that the structure's symmetry forbids. Where it makes a site's atoms differ, the largest is given. An NQR line leaves out the hyperfine field of that order, which would split it.", "The remaining notes are on the crystal's structure and ground state.", "r²SCAN can choose the wrong magnetic order, or give one to a crystal that really has none."], "caution": "The crystal's structure or ground state is in some doubt; see the notes after the results.", "structure": {"cell": {"a": 6.316, "b": 10.958, "c": 7.759, "beta": 104.65}, "sites": [["Tl", "4g", 0, 0.1603, 0], ["Cr", "4h", 0, 0.3328, 0.5], ["Te", "2c", 0, 0, 0.5], ["S", "4i", 0.3032, 0, 0.3188], ["S", "8j", 0.2352, 0.1781, 0.6813]], "relaxed_in": "r²SCAN", "starting_structure": "a calculated one from the Alexandria database"}, "values": {"sites": {"Tl": {"Vzz_1e21_V_per_m2": -12.1, "asymmetry": 0.06}, "Cr": {"Vzz_1e21_V_per_m2": 0.32, "asymmetry": 0.13, "isotope": "53Cr", "quadrupole_coupling_size_MHz": 1.14, "highest_NQR_line_MHz": 0.574}, "Te": {"Vzz_1e21_V_per_m2": -1.6, "asymmetry": 0.1}, "S1": {"Vzz_1e21_V_per_m2": 5.77, "asymmetry": 0.21, "Vzz_axis": "towards a neighbouring Te", "isotope": "33S", "quadrupole_coupling_size_MHz": 9.68, "highest_NQR_line_MHz": 4.88}, "S2": {"Vzz_1e21_V_per_m2": 7.03, "asymmetry": 0.29, "Vzz_axis": "towards a neighbouring Te", "isotope": "33S", "quadrupole_coupling_size_MHz": 11.8, "highest_NQR_line_MHz": 5.97}}}, "ground_state": {"method": "r²SCAN", "program": "dft", "energy_above_hull_meV_per_atom": 35, "magnetic_order": "ferromagnetic"}, "notes_on_the_results": {"notes": ["By Löwdin's projections, S1's p orbital along the axis of Vzz holds 1.46 electrons, and the two across it 1.60 each on average; S2's p orbital along the axis of Vzz holds 1.43 electrons, and the two across it 1.62 each on average. These counts move charge from anions to cations, so they compare only between sites with like neighbours, and to about 0.03 electron. In our tests an imbalance of under 0.2 electron followed the gradient poorly.", "The remaining notes are on the crystal's structure and ground state.", "The gap depends on the magnetic order: on the k-points of the final runs in r²SCAN, an order with opposed spins at +2.9 meV per Cr has a gap about 0.4 eV wider than the given order's.", "Without a U, the gap in r²SCAN of a compound with moments on an open d shell can be several times too narrow."]}, "run_times": {"this_property": ["r²SCAN single point with electric field gradients (11 atoms, 160 k-points, spin-polarised): 26 s on 16 vCPUs (Intel Xeon).", "r²SCAN single point (11 atoms, 160 k-points, spin-polarised): 33 s on 16 vCPUs (Intel Xeon).", "Together these used 16 vCPU-minutes."]}}